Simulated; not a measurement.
{"formula": "Ba5InAl5", "space_group": "P-6m2", "property": "plasma frequency and Fermi velocity", "method": {"name": "r²SCAN", "program": "The DFT code and BoltzTraP2 26.3.1", "known_error": "In our tests on 28 metals, its plasma frequencies missed the measured ones by 13% in the median and were mostly too high, most of all in the magnets Fe and FeSn, at 1.7 and 2.6 times the measured."}, "notes": ["BoltzTraP2 interpolated the bands from 364 irreducible k-points. The sums over the Fermi surface are at 300 K, without spin–orbit coupling. The plasma frequency is Drude's, unscreened. All electrons are taken to have one mean free path λ, which isn't calculated. Correlations that make electrons heavier are left out.", "These are the figures of the magnetic order that is given, and can change much with that order.", "The remaining notes are on the crystal's structure and ground state.", "r²SCAN can give a metal moments that are too large, or that the real one lacks, and can choose the wrong order."], "caution": "The crystal's structure or ground state is in some doubt; see the notes after the results.", "values": {"plasma_frequency_eV": 2.24, "rms_fermi_velocity_1e5_m_per_s": 3.68, "resistivity_times_mean_free_path_1e-16_ohm_m2": 39.4, "lowest_plasma_frequency_eV": 2.17, "highest_plasma_frequency_eV": 2.28, "resistivity_times_mean_free_path_along_best_axis_1e-16_ohm_m2": 38.3, "resistivity_times_mean_free_path_along_worst_axis_1e-16_ohm_m2": 41.6, "spin_polarisation_of_current_percent": -1}, "structure": {"cell": {"a": 6.073, "c": 11.383}, "sites": [["Ba", "1a", 0, 0, 0], ["Ba", "2h", "1/3", "2/3", 0.3321], ["Ba", "2i", "2/3", "1/3", 0.2066], ["In", "1c", "1/3", "2/3", 0], ["Al", "2g", 0, 0, 0.326], ["Al", "3k", 0.8229, 0.1771, 0.5]], "relaxed_in": "r²SCAN", "starting_structure": "a calculated one, made by putting other elements into a structure from the Materials Project or the Crystallography Open Database and relaxing it with the learned potential PET-OMat"}, "ground_state": {"method": "r²SCAN", "program": "dft", "energy_above_hull_meV_per_atom": 0, "magnetic_order": "ferromagnetic", "kind_of_order_is_decided_in_this_method": false}, "notes_on_the_results": {"notes": ["The plasma frequency is 2.28 eV in the ab plane and 2.17 along c, with a root mean square of 2.24.", "The resistivity times λ is 38.3 × 10⁻¹⁶ Ω m² in the ab plane and 41.6 along c, with a harmonic mean of 39.4.", "The mean plasma frequency is 1.58 eV for the majority spin and 1.59 eV for the minority spin, which add in squares. In these sums the two spins have 0.21 and 0.26 states per eV and atom, with root-mean-square velocities of 3.88 and 3.52 × 10⁵ m/s. With one relaxation time, the current's spin polarisation is 1%, in favour of the minority spin.", "The remaining notes are on the crystal's structure and ground state.", "The magnetic order is undecided, since the lowest states are too close to rank with confidence."]}, "run_times": {"this_property": ["r²SCAN single point with band energies, 7 runs (11 atoms, 384 k-points, spin-polarised): from 33 s (bands at 30 k-points) to 65 s (bands at 320 k-points) on 16 vCPUs (AMD EPYC), summing to 6.1 min.", "BoltzTraP2, band interpolation and Boltzmann transport, 4 runs (11 atoms, 12 bands): from 3 s (30 irreducible k-points) to 6 s (364 irreducible k-points) on 4 vCPUs (AMD EPYC), summing to 18 s.", "Together these used 99 vCPU-minutes."]}}